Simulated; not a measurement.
{"material": "amorphous SiO₂/largely crystalline HfO₂ with an oxide layer of 75% Al and 25% Nb", "family": "dipole layers between amorphous silica and largely crystalline hafnia", "design": {"dopant": "Nb", "codopant": "Al", "share": 75}, "added_cations_1e14_per_cm2": {"Al": 5.44, "Nb": 1.81}, "method": "Learned potentials made this structure. NEP89 quenched the two films, and PET-MAD relaxed them, and then, with every mass set to 25 u, melted the middle of the stack at 5000 K, held it at 3200 K for 4.5 ps, cooled it to 1400 K in 9 ps and then to 100 K, and relaxed it. r²SCAN at 500 eV (PAW, Γ point, dipole correction) then relaxed it for up to 12 steps, towards 0.12 eV/Å. Atoms tagged 0 stayed where the potentials put them, and those tagged 2 moved as one body. The undoped stacks' and crystalline oxides' values were calculated beforehand in the DFT code, with the same PAW files. A threshold shift is the vacuum step of a blank, which is the same stack with a layer of HfO₂, less this stack's.", "check_against_measurements": "This method missed its check: for six elements, differences between mean shifts were 0.32 V off, where 0.25 was allowed and predicting no change gives 0.44. That supports a large change's direction, and not its size. The other quantities are unchecked. Measured with Al alone, in other stacks: +40 mV for each 10¹⁴/cm² (Suarez-Segovia et al., IEEE Electron Device Letters), and +0.12 V for 0.56 nm of its oxide (Zheng et al., IEEE Transactions on Electron Devices, 2022). No measured shift was compared for Nb.", "limits": "There is no silicon channel, gate metal or fixed charge, and the layer was put at the interface by hand. The potentials have no explicit long-range electrostatics. PET-MAD's energies favour large dipoles more than r²SCAN's do, so it probably exaggerates differences between layers. The slab's free faces can set its gap. The melt's height is fixed by an assumed volume for each oxide, which the added thickness mostly repeats.", "note": "This is one small glass. Its step scatters from glass to glass by 0.6 to 1.2 V, depending on the layer, so only the mean of many is a prediction. A state's shares are as the DFT code divides it among the atoms, and another division would give other shares.", "zero_of_the_shifts": "The blank only adds HfO₂ to HfO₂, which should shift nothing, yet its vacuum step lies 0.26 ± 0.05 V from that of the stack with no layer, for an unknown cause. So the zero of these shifts is unsure by about that much, and those from the blank were mostly more negative than the measured ones.", "threshold_shift_of_all_cells_V": {"mean": 0.291, "standard_error": 0.074, "cells": 128, "mean_from_the_stack_with_no_layer": 0.556}, "r2SCAN": {"vacuum_step_hafnia_less_silica_eV": -0.78, "slab_gap_eV": 3.522, "highest_filled_state_shares": {"O": 0.95, "Si": 0.0, "Hf": 0.04, "Al": 0.0, "Nb": 0.0}, "lowest_empty_state_shares": {"O": 0.33, "Si": 0.01, "Hf": 0.07, "Al": 0.0, "Nb": 0.59}, "threshold_shift_V": -1.042, "largest_force_left_eV_per_angstrom": 0.092, "dopants": {"Al": {"effective_coordination_number": 4.21, "oxygen_bond_angstrom": 1.807, "share_of_its_oxygens_on_Si": 0.35, "share_of_its_oxygens_on_Hf": 0.6}, "Nb": {"effective_coordination_number": 4.51, "oxygen_bond_angstrom": 1.916, "share_of_its_oxygens_on_Si": 0.3, "share_of_its_oxygens_on_Hf": 0.7}}, "Si_O_Si_bridges": 42, "oxygens_on_one_Si": 12, "O_O_bonds": 0}, "structure_from_the_learned_potentials": {"cell_angstrom": [10.5, 10.5, 29.0], "elements": "O O Si O O O O O O Si Si Si Si O O Si O Si O O O Si Si O O Si O O Si O O O O Si O Si Si O O Si O O O O O O O O Si O O O Si O O O O Si Si Si Si O Si Si O O O O O Si O O Hf O O Hf O Hf Hf O O O Hf Hf O O Hf O Hf O Hf O O O Hf O Hf O O O O O Hf O O O O O O O O O O O O O O O O Hf O O Hf Hf O O O Hf O O Hf Hf O O O Hf O O Hf Hf O Hf Hf Hf O O O Al Al O O O O O O O Al O Nb Nb O Al Al O Al O", "tags": "1100100101001000111011101110101010011110011010010110010101100001001110102121212121212111222222121111122122221112111121111112112222112222122121221111111111111111111111", "positions_angstrom": [[2.71, 9.85, 15.007], [4.659, 8.729, 10.072], [0.344, 5.976, 6.365], [9.718, 9.804, 5.554], [9.599, 1.741, 17.262], [4.152, 6.838, 8.052], [7.251, 0.693, 5.438], [7.986, 5.477, 12.167], [0.529, 8.757, 7.672], [4.95, 1.976, 12.196], [0.458, 9.596, 9.044], [3.5, 6.407, 6.625], [4.395, 4.638, 11.47], [6.832, 5.11, 6.915], [0.654, 3.058, 8.097], [5.507, 4.121, 6.784], [7.04, 0.125, 9.815], [8.223, 9.992, 10.712], [7.979, 5.436, 9.383], [6.113, 8.684, 8.058], [2.981, 2.039, 8.691], [4.198, 2.88, 9.382], [7.119, 5.57, 10.739], [4.323, 5.068, 6.168], [10.456, 7.173, 11.944], [0.874, 8.499, 11.847], [3.821, 6.027, 11.992], [5.189, 3.599, 8.292], [1.39, 2.008, 9.06], [5.562, 2.706, 5.912], [4.52, 3.536, 12.685], [8.28, 10.356, 7.641], [8.8, 0.644, 11.665], [6.818, 10.139, 8.324], [4.544, 0.043, 5.522], [1.752, 9.542, 16.231], [3.64, 7.383, 12.895], [6.378, 1.642, 12.813], [9.427, 9.383, 9.8], [5.759, 1.071, 6.075], [3.595, 9.379, 7.672], [6.293, 6.921, 10.612], [4.874, 1.952, 10.558], [9.48, 6.137, 7.295], [2.052, 0.095, 17.512], [8.721, 3.647, 7.645], [3.735, 7.748, 5.663], [1.306, 9.008, 10.312], [0.486, 8.895, 6.038], [1.244, 2.229, 10.646], [7.258, 8.985, 11.571], [1.92, 6.02, 6.843], [4.563, 8.34, 8.476], [0.146, 1.87, 13.017], [1.916, 9.595, 5.593], [3.509, 4.116, 10.224], [0.292, 7.362, 5.469], [5.803, 8.324, 11.204], [9.746, 0.537, 12.958], [8.717, 0.44, 6.17], [3.476, 9.358, 6.044], [0.119, 4.393, 5.886], [10.071, 3.192, 6.88], [0.811, 2.987, 12.015], [9.642, 1.796, 6.168], [0.574, 0.648, 8.668], [4.974, 8.277, 12.59], [2.31, 8.172, 12.504], [7.256, 3.393, 14.732], [8.234, 5.179, 7.782], [0.141, 9.691, 12.739], [5.866, 0.78, 7.671], [6.698, 5.937, 22.035], [5.939, 4.506, 10.942], [4.949, 7.05, 21.744], [6.901, 3.48, 16.853], [6.697, 4.564, 23.508], [3.59, 1.609, 17.892], [1.451, 3.273, 23.136], [6.597, 5.591, 19.93], [3.2, 4.564, 23.506], [7.121, 0.562, 19.939], [8.45, 8.524, 23.131], [1.5, 9.978, 19.455], [1.452, 9.779, 21.549], [1.974, 8.017, 16.682], [8.735, 1.612, 19.178], [3.844, 6.117, 17.596], [3.198, 5.937, 22.033], [3.199, 9.814, 23.507], [10.199, 0.69, 22.031], [10.199, 4.567, 23.508], [3.2, 2.123, 23.562], [6.7, 7.373, 23.56], [4.887, 4.994, 18.98], [1.451, 4.528, 21.552], [10.364, 5.405, 16.08], [2.332, 2.863, 18.706], [3.336, 1.908, 15.666], [6.227, 5.404, 17.334], [3.213, 8.586, 19.374], [8.448, 4.528, 21.553], [8.45, 3.273, 23.135], [6.118, 8.616, 19.449], [10.199, 2.125, 23.56], [3.198, 7.373, 23.558], [4.949, 1.802, 21.745], [10.199, 7.376, 23.559], [8.742, 10.149, 18.222], [4.965, 10.49, 17.829], [0.624, 8.335, 19.051], [8.448, 9.778, 21.547], [9.57, 7.149, 15.99], [10.36, 0.626, 19.972], [6.853, 6.165, 14.939], [8.717, 4.755, 17.04], [8.449, 7.053, 21.744], [0.989, 5.445, 17.822], [7.51, 3.227, 18.739], [8.484, 5.062, 19.274], [8.262, 7.162, 18.553], [1.602, 4.37, 15.415], [7.691, 7.216, 16.606], [6.699, 0.688, 22.035], [3.402, 0.572, 19.809], [8.711, 0.648, 14.287], [10.198, 9.816, 23.501], [1.45, 8.524, 23.132], [4.949, 9.775, 21.55], [1.451, 1.805, 21.744], [2.151, 7.118, 18.451], [1.154, 4.238, 19.487], [4.95, 4.526, 21.55], [6.7, 2.123, 23.561], [6.7, 9.814, 23.506], [4.95, 8.521, 23.134], [7.677, 9.281, 16.214], [8.449, 1.804, 21.744], [3.199, 0.688, 22.036], [4.826, 6.348, 15.853], [1.449, 7.053, 21.743], [7.954, 8.955, 19.626], [10.198, 5.939, 22.036], [4.95, 3.272, 23.133], [9.895, 3.336, 19.502], [4.438, 4.415, 15.193], [3.632, 6.965, 14.429], [9.827, 5.639, 12.415], [7.728, 4.951, 14.003], [4.984, 3.181, 17.942], [5.544, 0.223, 14.974], [2.051, 3.536, 12.905], [3.026, 5.593, 19.848], [10.206, 5.794, 20.01], [7.213, 1.448, 16.322], [9.517, 5.16, 14.138], [6.982, 1.488, 14.452], [10.405, 4.234, 11.629], [9.057, 0.238, 16.358], [2.96, 3.508, 14.593], [5.64, 8.056, 16.472], [5.936, 9.82, 16.463], [3.87, 0.498, 14.542], [0.174, 9.906, 15.9], [4.673, 9.634, 19.533], [3.779, 1.143, 12.948]]}, "structure_after_r2SCAN": {"cell_angstrom": [10.5, 10.5, 29.0], "elements": "O O Si O O O O O O Si Si Si Si O O Si O Si O O O Si Si O O Si O O Si O O O O Si O Si Si O O Si O O O O O O O O Si O O O Si O O O O Si Si Si Si O Si Si O O O O O Si O O Hf O O Hf O Hf Hf O O O Hf Hf O O Hf O Hf O Hf O O O Hf O Hf O O O O O Hf O O O O O O O O O O O O O O O O Hf O O Hf Hf O O O Hf O O Hf Hf O O O Hf O O Hf Hf O Hf Hf Hf O O O Al Al O O O O O O O Al O Nb Nb O Al Al O Al O", "tags": "1100100101001000111011101110101010011110011010010110010101100001001110102121212121212111222222121111122122221112111121111112112222112222122121221111111111111111111111", "positions_angstrom": [[2.988, 9.805, 14.729], [4.723, 8.705, 10.077], [0.344, 5.976, 6.365], [9.718, 9.804, 5.554], [9.684, 1.882, 16.921], [4.152, 6.838, 8.052], [7.251, 0.693, 5.438], [8.118, 5.33, 12.038], [0.529, 8.757, 7.672], [5.1, 2.148, 12.1], [0.458, 9.596, 9.044], [3.5, 6.407, 6.625], [4.419, 4.771, 11.288], [6.832, 5.11, 6.915], [0.654, 3.058, 8.097], [5.507, 4.121, 6.784], [7.065, 0.172, 9.792], [8.274, 10.102, 10.698], [8.05, 5.521, 9.346], [6.113, 8.684, 8.058], [3.01, 2.02, 8.579], [4.173, 2.881, 9.323], [7.202, 5.644, 10.696], [4.323, 5.068, 6.168], [10.496, 7.19, 11.837], [0.931, 8.5, 11.775], [3.886, 6.189, 11.75], [5.189, 3.599, 8.292], [1.43, 1.987, 8.999], [5.562, 2.706, 5.912], [4.732, 3.728, 12.529], [8.28, 10.356, 7.641], [8.97, 0.811, 11.498], [6.818, 10.139, 8.324], [4.544, 0.043, 5.522], [2.064, 9.53, 15.993], [3.703, 7.425, 12.817], [6.523, 1.74, 12.652], [9.441, 9.387, 9.808], [5.759, 1.071, 6.075], [3.595, 9.379, 7.672], [6.584, 7.097, 10.749], [4.887, 1.989, 10.496], [9.48, 6.137, 7.295], [2.416, 0.064, 17.258], [8.721, 3.647, 7.645], [3.735, 7.748, 5.663], [1.37, 8.993, 10.246], [0.486, 8.895, 6.038], [1.412, 2.17, 10.588], [7.281, 9.235, 11.675], [1.92, 6.02, 6.843], [4.563, 8.34, 8.476], [0.35, 1.956, 12.922], [1.916, 9.595, 5.593], [3.482, 4.129, 10.138], [0.292, 7.362, 5.469], [5.894, 8.448, 11.247], [9.928, 0.644, 12.784], [8.717, 0.44, 6.17], [3.476, 9.358, 6.044], [0.119, 4.393, 5.886], [10.071, 3.192, 6.88], [1.008, 3.057, 11.883], [9.642, 1.796, 6.168], [0.574, 0.648, 8.668], [4.995, 8.406, 12.585], [2.329, 8.168, 12.5], [7.529, 3.292, 14.6], [8.234, 5.179, 7.782], [0.232, 9.75, 12.593], [5.866, 0.78, 7.671], [7.151, 5.925, 21.756], [5.922, 4.698, 10.664], [5.402, 7.039, 21.465], [7.327, 3.343, 16.732], [7.15, 4.552, 23.228], [4.018, 1.583, 17.658], [1.903, 3.262, 22.856], [7.036, 5.616, 19.654], [3.653, 4.552, 23.226], [7.564, 0.536, 19.663], [8.902, 8.512, 22.852], [1.926, 9.952, 19.196], [1.904, 9.767, 21.269], [2.271, 8.005, 16.441], [9.165, 1.615, 18.949], [4.279, 6.155, 17.376], [3.651, 5.925, 21.753], [3.651, 9.802, 23.228], [10.652, 0.679, 21.752], [10.652, 4.555, 23.228], [3.652, 2.112, 23.282], [7.152, 7.361, 23.28], [5.323, 4.99, 18.732], [1.903, 4.516, 21.272], [10.719, 5.297, 15.84], [2.729, 2.798, 18.475], [3.743, 1.822, 15.567], [6.605, 5.295, 17.042], [3.622, 8.546, 19.107], [8.9, 4.517, 21.273], [8.902, 3.261, 22.855], [6.563, 8.606, 19.159], [10.652, 2.113, 23.28], [3.651, 7.361, 23.278], [5.402, 1.79, 21.465], [10.652, 7.364, 23.28], [9.217, 10.146, 17.968], [5.321, 10.412, 17.561], [1.014, 8.326, 18.816], [8.9, 9.766, 21.268], [9.926, 7.056, 15.666], [10.809, 0.635, 19.693], [7.158, 6.1, 14.69], [9.102, 4.709, 16.84], [8.901, 7.041, 21.464], [1.41, 5.41, 17.53], [7.898, 3.221, 18.631], [8.931, 5.059, 19.032], [8.682, 7.146, 18.257], [1.812, 4.033, 15.232], [8.07, 7.159, 16.324], [7.151, 0.676, 21.755], [3.834, 0.527, 19.561], [8.898, 0.676, 14.094], [10.651, 9.805, 23.221], [1.903, 8.512, 22.852], [5.401, 9.763, 21.271], [1.903, 1.793, 21.465], [2.527, 7.099, 18.192], [1.605, 4.214, 19.212], [5.403, 4.514, 21.27], [7.153, 2.111, 23.281], [7.152, 9.802, 23.227], [5.402, 8.509, 22.854], [8.06, 9.242, 15.989], [8.902, 1.792, 21.464], [3.651, 0.676, 21.756], [5.181, 6.294, 15.602], [1.901, 7.041, 21.463], [8.398, 8.926, 19.353], [10.651, 5.927, 21.756], [5.403, 3.26, 22.854], [10.34, 3.329, 19.214], [4.603, 4.359, 15.029], [3.808, 6.844, 14.289], [9.97, 5.596, 12.223], [7.99, 4.821, 13.84], [5.408, 3.131, 17.755], [5.849, 0.096, 14.646], [2.256, 3.685, 12.685], [3.444, 5.563, 19.581], [10.665, 5.796, 19.727], [7.349, 1.274, 16.149], [9.77, 5.026, 13.922], [7.176, 1.442, 14.271], [10.579, 4.246, 11.37], [9.359, 0.229, 16.12], [3.249, 3.36, 14.354], [6.024, 8.02, 16.159], [6.325, 9.807, 16.199], [4.167, 0.468, 14.413], [0.497, 9.957, 15.655], [5.086, 9.585, 19.255], [3.91, 1.475, 13.012]]}, "run_times": ["melt and quench of 2 cells with the learned potential PET-MAD, 64 runs (166 atoms): 2,433 to 7,485 s each on 4 vCPUs (AMD EPYC, Intel Xeon).", "r²SCAN relaxation, 128 runs (166 atoms): 93 to 1,123 s each on 16 vCPUs (AMD EPYC, Intel Xeon).", "HSE06 single point, 4 runs (166 atoms): 483 to 681 s each on 16 vCPUs (AMD EPYC)."]}